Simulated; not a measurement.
{"material": "amorphous SiO₂/largely crystalline HfO₂ with an oxide layer of 75% Ti and 25% W", "family": "dipole layers between amorphous silica and largely crystalline hafnia", "design": {"dopant": "W", "codopant": "Ti", "share": 75}, "added_cations_1e14_per_cm2": {"Ti": 5.44, "W": 1.81}, "method": "Learned potentials made this structure. NEP89 quenched the two films, and PET-MAD relaxed them, and then, with every mass set to 25 u, melted the middle of the stack at 5000 K, held it at 3200 K for 4.5 ps, cooled it to 1400 K in 9 ps and then to 100 K, and relaxed it. r²SCAN at 500 eV (PAW, Γ point, dipole correction) then relaxed it for up to 12 steps, towards 0.12 eV/Å. Atoms tagged 0 stayed where the potentials put them, and those tagged 2 moved as one body. The undoped stacks' and crystalline oxides' values were calculated beforehand in the DFT code, with the same PAW files. A threshold shift is the vacuum step of a blank, which is the same stack with a layer of HfO₂, less this stack's.", "check_against_measurements": "This method missed its check: for six elements, differences between mean shifts were 0.32 V off, where 0.25 was allowed and predicting no change gives 0.44. That supports a large change's direction, and not its size. The other quantities are unchecked. Measured with Ti alone, in other stacks: about +0.25 V for 1 nm of its oxide (Maeng et al., Applied Physics Letters 96, 082905, 2010). No measured shift was compared for W.", "limits": "There is no silicon channel, gate metal or fixed charge, and the layer was put at the interface by hand. The potentials have no explicit long-range electrostatics. PET-MAD's energies favour large dipoles more than r²SCAN's do, so it probably exaggerates differences between layers. The slab's free faces can set its gap. The melt's height is fixed by an assumed volume for each oxide, which the added thickness mostly repeats.", "note": "This is one small glass. Its step scatters from glass to glass by 0.6 to 1.2 V, depending on the layer, so only the mean of many is a prediction. A state's shares are as the DFT code divides it among the atoms, and another division would give other shares.", "zero_of_the_shifts": "The blank only adds HfO₂ to HfO₂, which should shift nothing, yet its vacuum step lies 0.26 ± 0.05 V from that of the stack with no layer, for an unknown cause. So the zero of these shifts is unsure by about that much, and those from the blank were mostly more negative than the measured ones. This layer's mean shift is negative from the blank and positive from the stack with no layer, so the calculation doesn't show which way it moves a threshold.", "threshold_shift_of_all_cells_V": {"mean": -0.244, "standard_error": 0.078, "cells": 125, "mean_from_the_stack_with_no_layer": 0.011}, "r2SCAN": {"vacuum_step_hafnia_less_silica_eV": 0.087, "slab_gap_eV": 2.212, "highest_filled_state_shares": {"Si": 0.0, "O": 0.94, "Hf": 0.06, "Ti": 0.0, "W": 0.0}, "lowest_empty_state_shares": {"Si": 0.02, "O": 0.2, "Hf": 0.01, "Ti": 0.75, "W": 0.02}, "threshold_shift_V": -1.247, "largest_force_left_eV_per_angstrom": 0.065, "dopants": {"Ti": {"effective_coordination_number": 4.15, "oxygen_bond_angstrom": 1.859, "share_of_its_oxygens_on_Si": 0.42, "share_of_its_oxygens_on_Hf": 0.62}, "W": {"effective_coordination_number": 4.4, "oxygen_bond_angstrom": 1.825, "share_of_its_oxygens_on_Si": 0.1, "share_of_its_oxygens_on_Hf": 0.8}}, "Si_O_Si_bridges": 40, "oxygens_on_one_Si": 16, "O_O_bonds": 0}, "structure_from_the_learned_potentials": {"cell_angstrom": [10.5, 10.5, 30.0], "elements": "Si Si O O Si O Si O Si Si O O O O O O Si O O Si O O Si O O O O O Si O O O O Si O O Si Si O O Si O Si Si O O Si Si O O O O O O Si O O O O O O O Si O O Si O Si Si O O Si O O O O O O Hf O Hf O O O Hf O O O O O O O Hf O O Hf O O O Hf O Hf Hf Hf Hf O Hf O Hf Hf O Hf O O O O O Hf O O Hf Hf O O Hf Hf O O O O O O O O O Hf Hf O O O Hf O Hf Hf Ti O O O O W Ti Ti O O W O O Ti O O O O O O Ti O O O Ti O", "tags": "01010000111000011101111001001111111001100001110001010110001110011110111022211112211121111122122211112122122121122121211221212111121112221121111211111111111111111111111111", "positions_angstrom": [[4.026, 0.804, 6.335], [9.293, 3.86, 10.888], [7.85, 9.579, 5.489], [8.089, 6.839, 9.761], [6.425, 9.243, 6.246], [7.815, 1.216, 8.702], [9.622, 6.257, 6.164], [5.628, 2.714, 8.982], [5.271, 8.11, 11.11], [2.855, 2.626, 10.709], [4.283, 7.44, 12.192], [0.784, 2.546, 5.644], [5.471, 4.987, 5.695], [0.204, 5.222, 5.463], [9.85, 6.064, 7.782], [5.476, 7.475, 9.646], [6.964, 2.128, 9.78], [2.225, 10.043, 9.915], [6.724, 6.075, 7.756], [6.607, 6.381, 9.301], [10.345, 4.088, 9.678], [3.664, 3.948, 10.303], [2.894, 3.868, 13.414], [9.876, 7.841, 5.817], [8.093, 5.905, 5.654], [7.911, 10.161, 12.732], [2.8, 4.302, 5.583], [1.184, 4.244, 7.656], [6.956, 5.259, 14.825], [6.592, 1.371, 11.208], [0.781, 6.447, 9.77], [2.006, 2.051, 9.449], [5.833, 7.139, 16.489], [4.849, 4.098, 9.232], [5.927, 5.063, 9.938], [3.598, 0.368, 7.868], [8.024, 10.09, 8.612], [3.811, 10.201, 13.904], [5.99, 4.432, 15.924], [4.524, 2.376, 6.179], [1.084, 0.961, 5.947], [5.212, 10.276, 5.862], [9.383, 9.387, 6.058], [8.078, 8.992, 11.614], [9.605, 2.909, 12.165], [3.575, 3.743, 16.505], [1.238, 4.073, 6.044], [2.177, 0.593, 8.657], [4.113, 4.438, 7.836], [4.031, 8.766, 14.69], [6.049, 7.687, 5.848], [5.858, 6.154, 14.016], [2.629, 0.649, 5.466], [8.2, 9.604, 10.125], [6.689, 0.792, 12.737], [6.734, 9.429, 7.848], [9.28, 9.691, 7.664], [1.032, 0.646, 7.535], [7.934, 3.346, 10.188], [2.236, 3.125, 12.136], [3.06, 5.466, 13.433], [10.432, 10.447, 5.365], [4.257, 4.004, 6.278], [7.397, 1.757, 13.826], [7.797, 4.27, 13.883], [3.361, 10.31, 11.077], [10.274, 1.088, 14.004], [0.467, 5.274, 8.676], [4.815, 3.26, 15.596], [7.186, 5.425, 18.526], [3.784, 1.372, 11.102], [6.55, 6.152, 6.161], [5.403, 9.787, 23.823], [7.868, 8.368, 22.48], [2.853, 9.911, 23.936], [10.357, 5.939, 13.858], [5.087, 7.194, 21.497], [0.211, 1.135, 22.002], [1.241, 1.714, 15.268], [10.376, 9.938, 23.979], [9.704, 1.364, 23.626], [5.681, 9.626, 16.72], [10.344, 4.98, 21.708], [8.319, 8.288, 14.909], [9.472, 4.702, 23.493], [7.931, 8.158, 18.011], [5.412, 1.876, 16.085], [8.02, 10.348, 16.37], [9.798, 6.436, 19.367], [1.338, 3.242, 20.239], [2.964, 6.568, 23.864], [7.893, 4.516, 22.309], [3.961, 0.652, 20.179], [0.468, 3.027, 23.772], [8.337, 6.394, 23.954], [6.624, 9.972, 22.253], [2.723, 1.272, 18.47], [9.657, 4.023, 18.539], [5.434, 4.432, 21.83], [0.967, 6.987, 18.566], [5.432, 1.312, 22.017], [8.671, 8.301, 19.878], [4.108, 8.25, 23.374], [1.798, 3.023, 22.247], [2.068, 5.067, 16.104], [2.62, 8.277, 21.96], [1.509, 9.974, 22.33], [4.773, 4.247, 18.801], [4.16, 1.064, 23.627], [2.635, 3.306, 18.84], [7.745, 6.619, 20.674], [9.53, 8.043, 23.531], [0.277, 6.454, 23.835], [4.627, 9.603, 21.383], [2.698, 4.815, 22.019], [10.424, 8.874, 18.986], [5.685, 1.754, 24.635], [3.849, 8.008, 20.195], [7.442, 9.743, 20.354], [8.555, 2.974, 24.335], [6.834, 6.342, 22.436], [8.692, 4.888, 20.204], [7.943, 0.884, 22.905], [3.773, 2.685, 20.462], [4.227, 4.951, 23.528], [4.123, 8.304, 17.027], [0.31, 6.288, 16.525], [0.227, 8.466, 14.894], [1.156, 2.893, 17.043], [3.384, 3.028, 23.697], [2.091, 9.993, 20.263], [4.462, 6.919, 18.536], [9.439, 8.158, 11.872], [5.456, 6.78, 23.81], [2.638, 1.159, 22.105], [1.591, 6.478, 22.266], [1.259, 10.291, 18.425], [2.001, 5.209, 18.061], [5.916, 4.307, 24.314], [7.358, 3.334, 20.152], [6.424, 0.908, 17.428], [2.093, 6.84, 20.158], [9.48, 10.071, 15.056], [6.745, 2.821, 23.395], [7.177, 8.465, 16.478], [5.595, 1.452, 19.146], [7.958, 2.218, 17.504], [0.048, 8.217, 21.863], [6.732, 8.132, 11.809], [9.777, 6.906, 15.13], [8.88, 2.788, 13.855], [5.697, 5.593, 17.802], [4.317, 3.271, 14.023], [3.289, 6.586, 15.775], [9.73, 2.568, 17.585], [4.241, 9.463, 18.806], [9.178, 5.341, 11.575], [5.565, 3.351, 20.231], [1.728, 3.625, 14.552], [2.89, 9.915, 12.57], [0.405, 0.244, 16.407], [5.286, 0.252, 13.366], [2.929, 0.741, 14.797], [4.741, 9.575, 10.733], [9.651, 6.777, 10.682], [2.093, 8.539, 17.578], [9.655, 2.868, 15.629], [10.249, 1.269, 18.699], [4.192, 6.875, 13.932], [8.145, 6.003, 15.666]]}, "structure_after_r2SCAN": {"cell_angstrom": [10.5, 10.5, 30.0], "elements": "Si Si O O Si O Si O Si Si O O O O O O Si O O Si O O Si O O O O O Si O O O O Si O O Si Si O O Si O Si Si O O Si Si O O O O O O Si O O O O O O O Si O O Si O Si Si O O Si O O O O O O Hf O Hf O O O Hf O O O O O O O Hf O O Hf O O O Hf O Hf Hf Hf Hf O Hf O Hf Hf O Hf O O O O O Hf O O Hf Hf O O Hf Hf O O O O O O O O O Hf Hf O O O Hf O Hf Hf Ti O O O O W Ti Ti O O W O O Ti O O O O O O Ti O O O Ti O", "tags": "01010000111000011101111001001111111001100001110001010110001110011110111022211112211121111122122211112122122121122121211221212111121112221121111211111111111111111111111111", "positions_angstrom": [[4.026, 0.804, 6.335], [9.272, 3.864, 10.842], [7.85, 9.579, 5.489], [8.064, 6.884, 9.755], [6.425, 9.243, 6.246], [7.815, 1.216, 8.702], [9.622, 6.257, 6.164], [5.628, 2.714, 8.982], [5.213, 8.147, 11.058], [2.822, 2.645, 10.666], [4.173, 7.511, 12.096], [0.784, 2.546, 5.644], [5.471, 4.987, 5.695], [0.204, 5.222, 5.463], [9.85, 6.064, 7.782], [5.447, 7.492, 9.605], [6.962, 2.132, 9.77], [2.193, 10.05, 9.902], [6.724, 6.075, 7.756], [6.591, 6.401, 9.296], [10.343, 4.083, 9.654], [3.66, 3.957, 10.292], [2.779, 3.92, 13.303], [9.876, 7.841, 5.817], [8.093, 5.905, 5.654], [7.87, 10.173, 12.721], [2.8, 4.302, 5.583], [1.184, 4.244, 7.656], [6.839, 5.278, 14.65], [6.582, 1.392, 11.197], [0.778, 6.442, 9.769], [2.005, 2.067, 9.394], [5.708, 7.207, 16.341], [4.853, 4.101, 9.233], [5.914, 5.083, 9.938], [3.598, 0.368, 7.868], [8.024, 10.09, 8.612], [3.738, 10.24, 13.856], [5.871, 4.478, 15.755], [4.524, 2.376, 6.179], [1.084, 0.961, 5.947], [5.212, 10.276, 5.862], [9.383, 9.387, 6.058], [8.027, 8.996, 11.605], [9.582, 2.91, 12.098], [3.448, 3.812, 16.357], [1.238, 4.073, 6.044], [2.177, 0.593, 8.657], [4.113, 4.438, 7.836], [3.928, 8.805, 14.627], [6.049, 7.687, 5.848], [5.752, 6.197, 13.86], [2.629, 0.649, 5.466], [8.189, 9.61, 10.122], [6.638, 0.806, 12.724], [6.734, 9.429, 7.848], [9.28, 9.691, 7.664], [1.032, 0.646, 7.535], [7.919, 3.371, 10.126], [2.125, 3.149, 12.039], [2.956, 5.514, 13.274], [10.432, 10.447, 5.365], [4.257, 4.004, 6.278], [7.338, 1.75, 13.828], [7.642, 4.279, 13.682], [3.337, 10.335, 11.048], [10.206, 1.126, 13.879], [0.467, 5.274, 8.676], [4.692, 3.31, 15.468], [7.037, 5.484, 18.34], [3.75, 1.4, 11.078], [6.55, 6.152, 6.161], [5.223, 9.852, 23.662], [7.689, 8.433, 22.32], [2.674, 9.976, 23.775], [10.291, 6.029, 13.722], [4.911, 7.284, 21.351], [0.026, 1.202, 21.84], [1.135, 1.757, 15.145], [10.197, 10.003, 23.818], [9.525, 1.429, 23.466], [5.563, 9.699, 16.64], [10.176, 5.049, 21.552], [8.193, 8.333, 14.82], [9.292, 4.766, 23.333], [7.82, 8.195, 17.902], [5.288, 1.932, 15.971], [7.907, 10.403, 16.265], [9.641, 6.494, 19.232], [1.165, 3.299, 20.081], [2.785, 6.633, 23.703], [7.713, 4.581, 22.149], [3.797, 0.731, 20.028], [0.289, 3.092, 23.612], [8.158, 6.458, 23.793], [6.445, 10.037, 22.092], [2.558, 1.343, 18.325], [9.516, 4.077, 18.425], [5.263, 4.522, 21.661], [0.797, 7.05, 18.425], [5.253, 1.377, 21.857], [8.536, 8.366, 19.804], [3.928, 8.315, 23.214], [1.618, 3.088, 22.086], [1.925, 5.12, 15.98], [2.441, 8.342, 21.8], [1.33, 10.039, 22.169], [4.63, 4.308, 18.64], [3.98, 1.129, 23.466], [2.476, 3.373, 18.708], [7.566, 6.676, 20.51], [9.35, 8.108, 23.37], [0.098, 6.518, 23.674], [4.449, 9.678, 21.224], [2.519, 4.88, 21.859], [10.269, 8.936, 18.84], [5.506, 1.819, 24.474], [3.669, 8.085, 20.046], [7.265, 9.802, 20.183], [8.376, 3.038, 24.174], [6.654, 6.407, 22.276], [8.535, 4.951, 20.071], [7.764, 0.948, 22.744], [3.614, 2.763, 20.32], [4.048, 5.016, 23.368], [3.988, 8.374, 16.897], [0.174, 6.346, 16.398], [0.094, 8.538, 14.788], [1.01, 2.974, 16.905], [3.204, 3.093, 23.537], [1.923, 10.048, 20.118], [4.323, 6.996, 18.395], [9.378, 8.156, 11.882], [5.277, 6.845, 23.65], [2.458, 1.224, 21.945], [1.412, 6.543, 22.105], [1.123, 10.32, 18.278], [1.871, 5.274, 17.921], [5.736, 4.372, 24.154], [7.204, 3.392, 19.996], [6.311, 0.98, 17.319], [1.928, 6.899, 20.005], [9.336, 10.14, 14.924], [6.566, 2.886, 23.235], [7.054, 8.536, 16.391], [5.434, 1.523, 19.002], [7.839, 2.292, 17.332], [-0.165, 8.28, 21.675], [6.663, 8.168, 11.782], [9.658, 6.967, 14.997], [8.792, 2.844, 13.771], [5.538, 5.668, 17.643], [4.199, 3.312, 13.894], [3.176, 6.617, 15.631], [9.61, 2.625, 17.473], [4.041, 9.54, 18.652], [9.134, 5.347, 11.513], [5.408, 3.427, 20.08], [1.606, 3.684, 14.426], [2.832, 9.941, 12.519], [0.273, 0.318, 16.274], [5.228, 0.258, 13.318], [2.856, 0.799, 14.719], [4.718, 9.623, 10.666], [9.636, 6.796, 10.673], [1.945, 8.579, 17.42], [9.552, 2.941, 15.479], [10.105, 1.314, 18.567], [4.081, 6.9, 13.834], [8.047, 6.003, 15.465]]}, "run_times": ["melt and quench of 2 cells with the learned potential PET-MAD, 64 runs (170 atoms): 3,708 to 6,446 s each on 4 vCPUs (AMD EPYC).", "r²SCAN relaxation, 128 runs (170 atoms): 111 to 1,023 s each on 16 vCPUs (AMD EPYC, Intel Xeon).", "HSE06 single point, 4 runs (170 atoms): 633 to 946 s each on 16 vCPUs (AMD EPYC, Intel Xeon)."]}